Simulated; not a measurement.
{"material": "amorphous La₃₈Nb₃₄Hf₂₈ oxide", "family": "amorphous high-κ oxides", "design": {"base": "Hf", "second": "La", "second_percent": 38, "third": "Nb", "third_percent": 34, "fourth": null, "fourth_percent": 0, "nitrogen": 0}, "nominal_atomic_percent": {"Hf": 9.4, "La": 12.75, "Nb": 11.41, "O": 66.44}, "method": "One cell of this glass, which learned potentials quenched from the melt and DFT then relaxed. One cell's values scatter about the glass's. Springs kept the hot anions from pairing. So fast a quench leaves more disorder than a real glass has, and the composition may really crystallise or unmix. VASP then calculated the cells in r²SCAN+rVV10 at one k-point, without spin. A learned potential proposes how the ions follow a strain or a field, and directions in which it slides are pinned. That can leave one cell's modulus a fifth too high. The moduli are Voigt's averages, an upper bound. Neighbours are counted within 1.32 times the cation's usual distance to its three nearest anions, and their means are over the cations. The mean bond length averages each kind of bond's median. The formation energy is from the elements' crystals and molecules, with no correction. The electrons' responses are plain r²SCAN's. The spectrum is of independent electrons on a finer mesh, with the empty bands raised by HSE06's shift. Tauc's line is fitted where α is 30,000 to 200,000 per cm, and no gap is given where it ends well below the cells' lowest transitions. The index is at 633 nm, from ε∞ in a finite field, with that spectrum's dispersion.", "check_against_measurements": {"summary": "Against measurements on dense films and bulk glasses of oxides and oxynitrides, this method's mean error, and its root-mean-square error in a change, were: density 1% low and 5% (45 cases); Young's modulus 18% low and 21% (29 cases); index 1% high and 3% (34 cases); dielectric constant κ 3% low and 37% (76 cases); Tauc gap 13% low and 23% (31 cases, and 1 with no value). Over amorphous materials of all sorts, they were 1% high and 2% for 50 bond lengths, and 1% high and 13% for 53 coordination numbers. No formation energy or thermal conductivity was compared.", "properties": {"density": {"bar": "met", "least_change_taken_as_resolved": "12%"}, "Young's modulus": {"bar": "missed, with an error in a change of 21% (23% among films), against a bar of 11% and 64% for predicting no change", "least_change_taken_as_resolved": "26%"}, "refractive index": {"bar": "missed, with an error in a change of 4.1% among films, against a bar of 3.5% and 19% for predicting no change", "least_change_taken_as_resolved": "7%"}, "dielectric constant κ": {"bar": "missed, with an error in a change of 37% (45% among films), against a bar of 15% and 90% for predicting no change", "least_change_taken_as_resolved": "57%"}, "Tauc gap": {"bar": "missed, with an error in a change of 23%, against a bar of 9% and 39% for predicting no change", "least_change_taken_as_resolved": "26%"}, "mean bond length": {"bar": "missed, with an error in a change of 2.7% among films, against a bar of 2% and 22% for predicting no change", "least_change_taken_as_resolved": "4%"}, "mean coordination number": {"bar": "missed, with an error in a change of 13% (15% among films), against a bar of 10% and 69% for predicting no change", "least_change_taken_as_resolved": "17%"}}}, "known_limit": "In the comparison with measurements, five of nine films with much La or Zr had a calculated κ of 1.6 to 1.8 times the measured one, though two of LaLuO₃ had a third too little. So a rise in κ that comes from adding either may not be real.", "atoms_in_the_cell": {"Hf": 10, "La": 13, "Nb": 11, "O": 67}, "density_g_per_cm3": 6.399, "youngs_modulus_gpa": 86.137, "mean_coordination": 6.176, "mean_bond_length_angstrom": 2.225, "formation_energy_ev_per_atom": -3.471, "static_dielectric_constant": 21.949, "refractive_index": 2.079, "tauc_gap_ev": 4.651, "bulk_modulus_gpa": 82.094, "shear_modulus_gpa": 32.501, "electronic_dielectric_constant": 4.167, "hse06_gap_between_levels_at_gamma_ev": 4.713, "failures": [], "structure_from_the_learned_potential": {"cubic_cell_side_angstrom": 11.384, "positions_angstrom": {"Hf": [[3.564, 5.092, 7.637], [1.037, 7.055, 9.732], [0.473, 9.783, 6.931], [9.668, 8.509, 8.741], [3.503, 8.564, 6.412], [5.546, 9.792, 1.284], [7.081, 5.538, 8.051], [6.374, 0.977, 10.374], [10.115, 4.478, 9.324], [2.684, 0.104, 4.567]], "La": [[10.395, 0.748, 11.182], [0.272, 6.628, 2.412], [11.269, 2.256, 3.237], [8.822, 7.355, 5.445], [4.154, 6.553, 3.707], [4.638, 6.582, 11.152], [2.814, 0.873, 1.118], [5.301, 1.788, 7.11], [1.085, 2.343, 7.371], [6.438, 8.954, 8.844], [8.133, 0.182, 2.504], [3.166, 10.29, 9.45], [8.538, 3.971, 1.663]], "Nb": [[9.018, 0.79, 7.862], [6.041, 9.858, 4.863], [0.775, 3.868, 0.251], [5.28, 2.667, 3.385], [9.628, 8.811, 0.409], [1.253, 6.113, 5.894], [2.127, 8.869, 0.978], [3.547, 3.098, 10.074], [7.383, 7.189, 1.962], [11.153, 10.124, 3.49], [9.538, 3.647, 5.804]], "O": [[3.575, 5.056, 9.693], [4.274, 8.614, 8.178], [0.089, 8.085, 0.344], [10.148, 9.914, 10.35], [5.463, 8.145, 5.487], [6.724, 2.404, 2.242], [1.847, 6.117, 4.108], [7.286, 1.438, 8.517], [10.464, 6.487, 9.263], [2.43, 10.223, 7.28], [3.577, 6.504, 6.11], [1.655, 10.501, 0.018], [5.334, 11.198, 9.143], [5.965, 2.491, 5.033], [1.113, 8.981, 2.561], [0.418, 8.785, 8.797], [10.577, 3.933, 7.496], [5.985, 11.023, 6.264], [5.54, 7.88, 2.216], [7.799, 9.428, 4.625], [5.306, 8.852, 10.935], [9.885, 1.792, 9.14], [8.765, 1.961, 6.313], [2.901, 1.361, 6.002], [10.144, 3.84, 11.245], [7.68, 9.175, 1.434], [8.444, 8.151, 10.425], [5.886, 6.611, 9.224], [8.572, 10.341, 8.253], [11.276, 2.768, 5.432], [10.181, 8.681, 6.782], [5.926, 10.746, 3.148], [0.082, 4.34, 2.043], [1.079, 5.726, 11.335], [7.513, 6.375, 3.569], [1.792, 6.291, 8.075], [9.315, 7.061, 1.528], [10.859, 5.844, 5.457], [2.801, 3.469, 0.424], [5.347, 2.764, 10.345], [9.468, 1.907, 1.751], [1.49, 8.054, 6.086], [3.376, 3.049, 8.11], [4.685, 4.387, 3.151], [3.787, 9.857, 4.797], [3.564, 9.885, 1.709], [2.859, 1.338, 10.042], [5.492, 4.502, 7.331], [10.016, 0.173, 3.904], [0.718, 1.983, 0.851], [6.819, 5.803, 0.883], [8.049, 7.415, 7.763], [2.617, 8.077, 10.565], [10.14, 10.313, 1.611], [3.831, 1.417, 3.283], [10.923, 0.162, 7.349], [5.204, 0.246, 0.502], [9.285, 3.739, 3.936], [10.386, 8.518, 3.903], [0.811, 3.55, 9.707], [1.364, 0.337, 2.99], [0.896, 10.481, 5.056], [8.283, 5.022, 6.354], [2.034, 4.42, 6.39], [2.847, 7.161, 1.669], [8.159, 4.499, 9.282], [7.979, 0.399, 11.343]]}}, "structure_relaxed_by_dft": {"cubic_cell_side_angstrom": 11.383, "positions_angstrom": {"Hf": [[3.58, 5.099, 7.64], [1.045, 7.033, 9.731], [0.488, 9.781, 6.953], [9.688, 8.487, 8.751], [3.506, 8.575, 6.417], [5.512, 9.802, 1.288], [7.089, 5.532, 8.04], [6.374, 0.988, 10.372], [10.104, 4.445, 9.321], [2.668, 0.109, 4.55]], "La": [[10.403, 0.75, 11.179], [0.256, 6.629, 2.441], [11.257, 2.242, 3.225], [8.826, 7.371, 5.448], [4.181, 6.536, 3.719], [4.641, 6.593, 11.146], [2.793, 0.851, 1.098], [5.301, 1.785, 7.132], [1.089, 2.353, 7.369], [6.465, 8.951, 8.839], [8.126, 0.184, 2.495], [3.215, 10.269, 9.469], [8.542, 3.981, 1.666]], "Nb": [[9.03, 0.799, 7.866], [6.026, 9.863, 4.851], [0.772, 3.879, 0.262], [5.271, 2.636, 3.378], [9.618, 8.807, 0.425], [1.261, 6.11, 5.898], [2.092, 8.846, 0.967], [3.522, 3.093, 10.071], [7.373, 7.2, 1.969], [11.151, 10.127, 3.503], [9.563, 3.682, 5.794]], "O": [[3.561, 5.053, 9.697], [4.302, 8.598, 8.169], [0.097, 8.076, 0.353], [10.158, 9.893, 10.362], [5.445, 8.14, 5.465], [6.716, 2.401, 2.221], [1.859, 6.144, 4.107], [7.299, 1.447, 8.523], [10.468, 6.463, 9.288], [2.441, 10.213, 7.31], [3.571, 6.514, 6.113], [1.637, 10.487, 0.006], [5.364, 11.2, 9.125], [5.955, 2.423, 5.028], [1.104, 8.984, 2.568], [0.421, 8.759, 8.801], [10.604, 3.982, 7.479], [5.989, 11.015, 6.266], [5.526, 7.894, 2.21], [7.784, 9.424, 4.597], [5.292, 8.874, 10.921], [9.894, 1.84, 9.134], [8.804, 1.995, 6.343], [2.867, 1.348, 6.004], [10.149, 3.844, 11.258], [7.671, 9.188, 1.418], [8.438, 8.143, 10.43], [5.881, 6.595, 9.21], [8.571, 10.343, 8.268], [11.291, 2.788, 5.412], [10.182, 8.698, 6.796], [5.916, 10.771, 3.135], [0.069, 4.344, 2.049], [1.113, 5.727, 11.353], [7.501, 6.398, 3.583], [1.792, 6.284, 8.064], [9.317, 7.064, 1.539], [10.859, 5.836, 5.431], [2.8, 3.45, 0.435], [5.334, 2.759, 10.317], [9.474, 1.904, 1.749], [1.493, 8.054, 6.108], [3.379, 3.063, 8.102], [4.694, 4.369, 3.182], [3.787, 9.877, 4.798], [3.54, 9.885, 1.691], [2.826, 1.329, 9.998], [5.5, 4.497, 7.317], [9.998, 0.164, 3.923], [0.714, 1.986, 0.858], [6.814, 5.813, 0.889], [8.057, 7.407, 7.76], [2.62, 8.065, 10.551], [10.141, 10.306, 1.621], [3.802, 1.401, 3.263], [10.943, 0.168, 7.388], [5.18, 0.249, 0.474], [9.279, 3.762, 3.93], [10.391, 8.503, 3.904], [0.812, 3.555, 9.716], [1.322, 0.313, 2.983], [0.901, 10.467, 5.069], [8.281, 5.035, 6.345], [2.054, 4.427, 6.374], [2.873, 7.181, 1.661], [8.152, 4.49, 9.282], [7.986, 0.421, 11.344]]}}, "run_times": ["melt and quench on the learned potential PET-MAD-S 1.6 (with VASP's single points, to correct its pressure), 6 runs (98 to 101 atoms): 4,724 to 7,568 s each on 4 vCPUs (AMD EPYC, Intel Xeon).", "r²SCAN+rVV10 relaxation in VASP, 6 runs (98 to 101 atoms): 354 to 3,062 s each on 16 vCPUs (AMD EPYC, Intel Xeon).", "r²SCAN response to a field in VASP, 4 runs (98 to 101 atoms): 3,408 to 4,770 s each on 16 vCPUs (AMD EPYC).", "r²SCAN+rVV10 force constants in VASP, 4 runs (98 to 101 atoms): 729 to 1,323 s each on 16 vCPUs (AMD EPYC, Intel Xeon).", "r²SCAN+rVV10 elastic constants in VASP, 6 runs (98 to 101 atoms): 1,175 to 3,932 s each on 16 vCPUs (AMD EPYC, Intel Xeon).", "HSE06 levels in VASP, 4 runs (98 to 101 atoms): 340 to 676 s each on 16 vCPUs (AMD EPYC, Intel Xeon).", "r²SCAN optical spectrum in VASP, 4 runs (98 to 101 atoms): 776 to 1,699 s each on 16 vCPUs (AMD EPYC, Intel Xeon)."]}